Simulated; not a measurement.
{"formula": "Ge4SeS3", "space_group": "P-1", "property": "a dopant's or impurity's charge states, levels and formation energy", "of": {"defect": "interstitial F"}, "series": ["Guests between the atoms in Ge4SeS3 (P-1)", "F between the atoms in different crystals"], "results": {"r²SCAN+rVV10": {"method": {"name": "r²SCAN+rVV10 supercell at one k-point, searched from several starting structures in PBEsol, corrected for its size, and set against HSE06's band edges, with the energies of the states that are stable or nearly so from a larger supercell of 144 atoms at four k-points", "program": "VASP 6.6.1 for the supercells and the alignment of the band edges, and our DFT code for the host's permittivities, gap in HSE06 and competing phases, with our own scripts for the search, the relaxations and the size correction", "known_error": "As it's run here, against 10 measured levels of interstitials (all in Si or Ge), this method was 0.08 eV off on average, or 7% of the gap (18% at worst), where guessing mid-gap is 27% off. Any that it didn't find in the gap (2) count as at its edge. That passed our mark. The tests of the method as it's run here weren't blind: the calculation, and our rules for which values count, were refined after results on those cases had been seen, though nothing was fitted to them. Formation energies were checked only for 8 interstitial 3d metals in Si, and were 0.43 eV (16%) from measured ones on average, and mostly too low.", "formation_energies": "They are VASP's, all lowered by 0.01 eV, which is our DFT code's difference from it on single points at a charge of +1, each with its own elements. That is because VASP's PAW files here are lighter."}, "values": {"host_band_gap_in_HSE06_eV": 1.62, "stable_charges": [1, -1], "transition_levels": [{"charges": "+1/-1", "above_valence_band_eV": 0.89, "below_conduction_band_eV": 0.72}], "formation_energy_with_fermi_level_at_valence_band_top_eV": {"+1": 0.16, "0": 1.24, "-1": 1.94}, "formation_energy_with_fermi_level_in_mid_gap_eV": 0.96, "growth_for_these_energies": {"favours_the_defect": "most", "chemical_potentials_from_elements_at_0_K_eV": {"F": -3.34}, "in_equilibrium_with": ["the phases into which the crystal would decompose, in its place", "elemental Ge", "solid Ge₃F₈ from the Materials Project"]}, "capture_of_a_carrier": {"check_of_the_relaxation_energy": {"method": "r²SCAN+rVV10 in VASP, on its own structures, corrected for each cell's size", "in_the_first_supercell_at_one_k_point_eV": 0.5, "in_144_atoms_with_four_k_points_eV": 0.48}, "charge_before": 0, "captures": "electron", "zero_phonon_line_eV": 0.92, "relaxation_energy_eV": 0.5, "mean_phonon_energy_meV": null, "huang_rhys_factor": null, "classical_barrier_to_nonradiative_capture_eV": null, "emission_peak_if_radiative_eV": 0.42, "emission_width_at_300_K_eV": null}}, "bader_charges": {"method": "Bader's partition of r²SCAN+rVV10's density in our DFT code, on VASP's structures and spins, in units of e. They are usually much smaller than formal charges.", "by_the_cell's_charge": {"+1": {"guest": -0.75, "nearest_neighbours": [{"element": "Ge", "count": 1, "mean_charge": 1.59, "in_the_perfect_crystal": 0.8}]}, "−1": {"guest": -0.8, "nearest_neighbours": [{"element": "Ge", "count": 3, "mean_charge": 0.92, "in_the_perfect_crystal": 0.8}]}}}, "second_code": {"method": "Our DFT code repeated the stable states in r²SCAN+rVV10 as single points on VASP's structures and spins, with its own PAW files and its own energies of the elements. It then searched each for a lower electronic state, with the spin free and the atoms held. The structures, the band edges, any change in a larger supercell and any hydrogen-like estimate are taken from the first calculation, so those aren't checked.", "levels_above_valence_band": {"(+1/−1)": {"VASP_eV": 0.89, "dft_eV": 0.94, "difference_as_percent_of_the_gap": 2.8}}, "formation_energy_from_the_elements_in_mid_gap": {"VASP_eV": -2.37, "dft_eV": -2.38, "difference_as_percent": -0.3}, "search_by_charge": {"+1": "It found no state more than 0.05 eV lower.", "−1": "It found no state more than 0.05 eV lower."}}}, "HSE06": {"method": {"name": "HSE06 supercell at one k-point, with the atoms relaxed from where r²SCAN+rVV10 left them after a search in PBEsol, and corrected for its size, with r²SCAN+rVV10's changes of energy in a larger supercell of 144 atoms at four k-points", "program": "Our DFT code, after the semilocal runs in VASP 6.6.1, with our own scripts for the search, the relaxations and the size correction", "known_error": "As it's run here, against 9 measured levels of interstitials (all in Si or Ge), this method was 0.13 eV off on average, or 12% of the gap (28% at worst), where guessing mid-gap is 26% off. Any that it didn't find in the gap (2) count as at its edge. That missed our pass mark, since it lacked over a fifth of the levels. It gave no value for 1 more. The tests of the method as it's run here weren't blind: the calculation, and our rules for which values count, were refined after results on those cases had been seen, though nothing was fitted to them."}, "values": {"host_band_gap_eV": 1.64, "stable_charges": [1, -1], "transition_levels": [{"charges": "+1/-1", "above_valence_band_eV": 1.01, "below_conduction_band_eV": 0.62}]}}, "DD-RSH-CAM": {"method": {"name": "DD-RSH-CAM supercell at one k-point, with the atoms relaxed from where r²SCAN+rVV10 left them after a search in PBEsol, and corrected for its size, with r²SCAN+rVV10's changes of energy in a larger supercell of 144 atoms at four k-points", "program": "Our DFT code, after the semilocal runs in VASP 6.6.1, with our own scripts for the search, the relaxations and the size correction", "known_error": "As it's run here, against 9 measured levels of interstitials (all in Si or Ge), this method was 0.23 eV off on average, or 20% of the gap (54% at worst), and mostly too high, where guessing mid-gap is 26% off. Any that it didn't find in the gap (2) count as at its edge. That missed our pass mark, since it lacked over a fifth of the levels. It gave no value for 1 more. The tests of the method as it's run here weren't blind: the calculation, and our rules for which values count, were refined after results on those cases had been seen, though nothing was fitted to them."}, "values": {"host_band_gap_eV": 1.57, "stable_charges": [1, -1], "transition_levels": [{"charges": "+1/-1", "above_valence_band_eV": 1.05, "below_conduction_band_eV": 0.52}]}}}, "agreement": "The functionals r²SCAN+rVV10, HSE06 and DD-RSH-CAM agree that this defect can turn positive (a donor level) or negative (an acceptor level), and that it is stable at a charge of +1 and −1. A level counts here however deep it is, and needn't dope the crystal. The one level that can be compared is (+1/−1): r²SCAN+rVV10, HSE06 and DD-RSH-CAM put it 55%, 62% and 67% of the way up their gaps, and differ by 12% of the gap. These results aren't independent: the hybrids start from r²SCAN+rVV10's structures and spins, or from each other's, and try no other charge, and r²SCAN+rVV10 takes HSE06's band edges.", "formation_energy_from_the_elements_in_mid_gap": {"about": "The guest comes from its element at 0 K, and any atom that it replaces returns to its own, so no compound limits their chemical potentials. The Fermi level is in the middle of HSE06's gap, and each method has its own lowest charge there. The elements have r²SCAN's structures and magnetic orders in each method, but for weak moments and moves worth under 0.05 eV, and any change that r²SCAN found in a larger supercell is added in each. Unless it's noted otherwise, the r²SCAN and rev-vdW-DF2 values are VASP's, shifted by our DFT code's difference from it on single points in r²SCAN. The HSE06 value comes from the same code and supercells as its levels, with no dispersion forces. The rev-vdW-DF2 value comes from single points in VASP on r²SCAN's structures and spins, at each charge within 0.5 eV of the lowest in r²SCAN. HSE06's and rev-vdW-DF2's formation energies haven't been checked against measurements. The charge in mid-gap is +1 in r²SCAN+rVV10, +1 in HSE06, −1 in rev-vdW-DF2.", "r²SCAN+rVV10": {"program": "VASP, shifted towards our DFT code", "charge": 1, "energy_eV": -2.38}, "HSE06": {"program": "our DFT code", "charge": 1, "energy_eV": -2.22, "by_charge_with_fermi_level_at_valence_band_top_eV": {"+1": -3.04, "−1": -1.02}}, "rev-vdW-DF2": {"program": "VASP, shifted towards our DFT code", "charge": -1, "energy_eV": -2.23}, "agreement": {"on_the_sign": "they agree", "spread_eV": 0.16, "spread_as_percent_of_the_mean_size": 7}}, "explaining_quantities": {"about": "These are for the first supercell, and the charges that came out stable, except those whose energy is only an estimate. Each functional relaxes from the last one's structure, and stops once it's predicted to gain under 8 meV more (16 in r²SCAN, after its first step), so distances may be a few hundredths of an Å off its own minimum, or still the last one's. One k-point can split bonds that should be equal, by as much as 6% for a soft centre in a narrow gap, and so a splitting of that size doesn't show a real distortion. A guest's move off its site may be false too. Orbitals are Kohn–Sham ones at the supercell's one k-point, which misses the band edges, and count from that functional's own valence-band top with no correction for the cell's charge, so they aren't transition levels. The nearest atoms needn't all be bonded.", "host_band_edges_on_r²SCAN+rVV10's_structure_with_the_mean_potentials_aligned": {"r²SCAN+rVV10": {"valence_band_top_eV": 0.0, "conduction_band_bottom_eV": 1.24}, "HSE06": {"valence_band_top_eV": -0.19, "conduction_band_bottom_eV": 1.43}}, "host_static_permittivity_in_r²SCAN_principal_values": [16.8, 17.2, 20.9], "r²SCAN+rVV10": {"moments_and_shares": "within VASP's atomic spheres", "by_charge": {"+1": {"nearest_atoms_Å": {"Ge": [1.77, 2.83, 2.84], "Se": [2.99]}, "largest_move_of_a_host_atom_Å": 0.8, "the_cell's_moment_μB": 0, "highest_filled_orbital": {"eV": -0.26, "percent_on_the_guest": 0}, "lowest_empty_orbital": {"eV": 1.31, "percent_on_the_guest": 0}}, "-1": {"nearest_atoms_Å": {"Ge": [2.07, 2.11, 2.5], "S": [2.64]}, "largest_move_of_a_host_atom_Å": 0.38, "the_cell's_moment_μB": 0, "highest_filled_orbital": {"eV": -0.14, "percent_on_the_guest": 1}, "lowest_empty_orbital": {"eV": 1.38, "percent_on_the_guest": 0}}}}, "HSE06": {"moments_and_shares": "Hirshfeld's and Voronoi's, in our DFT code", "by_charge": {"+1": {"nearest_atoms_Å": {"Ge": [1.74, 2.86, 2.89], "Se": [3.01]}, "largest_move_of_a_host_atom_Å": 0.8, "the_cell's_moment_μB": 0, "highest_filled_orbital": {"eV": -0.26, "percent_on_the_guest": 0}, "lowest_empty_orbital": {"eV": 1.72, "percent_on_the_guest": 0}}, "-1": {"nearest_atoms_Å": {"Ge": [2.06, 2.11, 2.51], "S": [2.65]}, "largest_move_of_a_host_atom_Å": 0.38, "the_cell's_moment_μB": 0, "highest_filled_orbital": {"eV": -0.14, "percent_on_the_guest": 1}, "lowest_empty_orbital": {"eV": 1.78, "percent_on_the_guest": 0}}}}, "DD-RSH-CAM": {"moments_and_shares": "Hirshfeld's and Voronoi's, in our DFT code", "by_charge": {"+1": {"nearest_atoms_Å": {"Ge": [1.71, 2.87, 2.9], "Se": [3.01]}, "largest_move_of_a_host_atom_Å": 0.8, "the_cell's_moment_μB": 0, "highest_filled_orbital": {"eV": -0.26, "percent_on_the_guest": 0}, "lowest_empty_orbital": {"eV": 1.67, "percent_on_the_guest": 0}}, "-1": {"nearest_atoms_Å": {"Ge": [2.05, 2.1, 2.51], "S": [2.66]}, "largest_move_of_a_host_atom_Å": 0.37, "the_cell's_moment_μB": 0, "highest_filled_orbital": {"eV": -0.13, "percent_on_the_guest": 1}, "lowest_empty_orbital": {"eV": 1.74, "percent_on_the_guest": 0}}}}}, "structure": {"host": {"relaxed_in": "r²SCAN+rVV10", "relaxed_by": "our DFT code", "cell": {"a": 5.773, "b": 5.773, "c": 11.269, "alpha": 101.96, "beta": 101.63, "gamma": 101.46}, "sites": [["Ge", "2i", 0.1141, 0.2519, 0.1172], ["Ge", "2i", 0.2436, 0.6238, 0.6297], ["Ge", "2i", 0.2426, 0.8629, 0.371], ["Ge", "2i", 0.3783, 0.2491, 0.8775], ["Se", "2i", 0.299, 0.2985, 0.3499], ["S", "2i", 0.1939, 0.2135, 0.657], ["S", "2i", 0.2077, 0.6946, 0.1495], ["S", "2i", 0.2966, 0.8087, 0.8512]], "starting_structure": "an ordered model of a disordered alloy, made by putting other elements into a structure from the Materials Project or the Crystallography Open Database and relaxing it with the learned potential PET-OMat"}, "defect_in_r²SCAN+rVV10": {"supercell_vectors_Å": [[2.353, -11.303, 0.0], [-11.546, -0.059, -0.001], [-3.515, 2.827, -10.665]], "the_16_nearest_atoms_from_the_guest_by_charge_Å": {"+1": [["Ge", 0.89, -0.71, 1.36], ["Ge", 0.84, 1.75, -2.06], ["Ge", -1.56, -1.19, -2.05], ["Se", -0.55, 2.78, 0.93], ["S", -2.92, 0.01, 1.01], ["Se", -1.68, 1.35, -2.24], ["S", 2.98, -0.01, 1.17], ["S", -0.02, 0.03, 3.23], ["Se", 0.71, -3.0, 1.03], ["S", 1.85, -1.51, -2.36], ["Ge", 2.68, 2.42, 0.77], ["Ge", -1.89, -3.24, 0.75], ["Ge", -3.08, 2.42, 0.73], ["Ge", -2.49, -0.41, 3.36], ["Ge", -0.07, 2.54, 3.43], ["S", -2.25, -2.81, 3.11]], "-1": [["Ge", 0.23, 1.91, -0.76], ["Ge", -0.17, -0.23, 2.09], ["Ge", -2.12, -1.02, -0.83], ["S", 1.57, -1.62, -1.39], ["Se", -2.29, 1.5, -1.12], ["S", 2.27, 0.1, 2.19], ["Se", 0.14, -2.8, 2.04], ["S", 0.67, 1.36, -3.17], ["Se", -1.01, 2.79, 2.12], ["Ge", 2.17, 2.49, 1.89], ["S", -1.55, -1.41, -3.2], ["Ge", 0.82, -1.01, -3.6], ["Se", 3.55, 1.41, -1.09], ["S", -3.42, 0.04, 2.23], ["Ge", 3.83, -1.13, -0.99], ["Ge", -2.36, -3.19, 1.87]]}}}, "notes": {"on all the methods": ["Charges from +1 to −1 were calculated, in a supercell of 64 atoms whose images lie 11.5 Å apart. There, at one mean-value k-point, away from Γ, VASP relaxed 126 defect structures with PBEsol, and then, with r²SCAN+rVV10, the best at each charge that the defect held. A relaxation stops, often at its first step in the second functional, once it is predicted to gain under 4 meV more in the first or 8 meV in the second (16 after its first step), and that gain is counted. One that runs out of steps may have up to 50 meV left. The size correction (after Kumagai and Oba) uses a static permittivity of 17 to 21 by axis. Of the structures in PBEsol, 72 began from random places, at charges of +1, 0 and −1, and five of these came to no usable end. An earlier best structure at each such charge was also relaxed further in PBEsol, towards a tolerance of 0.2 meV. Where PBEsol left other forms near the best there, the lowest few were relaxed in r²SCAN+rVV10 too. Last, four in PBEsol began from the best structure of a nearby charge. That stage, with its finds carried to nearby charges, lowered the first supercell's own state by 0.21 eV at 0. Since the first supercell's size can decide between close structures, one more of them, at a charge of −1, was relaxed in r²SCAN+rVV10 in a larger one too. No clearly lower state came of that.", "Only its likeliest places and some random ones were calculated, so a lower one may have been missed.", "A guest that takes a host atom's site, and leaves that atom between the others, can count as this defect too, but the search often misses such forms. The values aren't compared with those of the two as separate defects, which may cost less.", "Only the nearest neighbours are listed, so longer bonds may be left out.", "Every value leaves out spin–orbit coupling, which in r²SCAN+rVV10 hardly changes the host's gap.", "The host was relaxed with its symmetry kept. On a coarser k-mesh that both codes took, VASP's gap with the supercell's PAW files differs from our DFT code's in HSE06 by +0.005 eV (+0.3%), and in DD-RSH-CAM by +0.045 eV (+2.9%). The conduction-band bottom is set by our DFT code's gap, so depths below it from VASP's cells would change by as much against VASP's own.", "DD-RSH-CAM's share of exact exchange comes from the electronic permittivity in r²SCAN, and wasn't made self-consistent. Fitted to the screening in the random-phase approximation on r²SCAN's bands, its inverse range is 1.26 Å⁻¹.", "The search can still miss a lower structure. In 91 settled defects of a random sample, twelve further random starting structures at each charge that they held lowered the least energy at some Fermi level by over 0.1 eV in 11, in r²SCAN's first supercell. The median of those falls was 0.4 eV (17% of the gap), and the largest 1.9 eV. Counting unstable charges too, 27 of 424 states fell by over 0.1 eV. This record's search had one more round than was tested there, and how often that still misses a structure wasn't measured.", "At a charge of 0, the search's last stage replaced its earlier state, for a gain of under 0.5 eV. That earlier state could still be the lower in a larger supercell or a hybrid.", "To scale any error here, 0.1 eV is 6.2% of this crystal's gap in HSE06. The tests and other runs of ours that the methods' notes cite mostly used earlier builds of the programs."], "on r²SCAN+rVV10": ["Aligned by the mean electrostatic potential, HSE06's valence-band top lies 0.19 eV below r²SCAN+rVV10's, and its conduction-band bottom 0.19 eV above r²SCAN+rVV10's, whose gap is 1.24 eV with the supercell's settings. Unless it is said below, a deep level stays put while those edges move, so its depth changes by that edge's shift.", "With r²SCAN+rVV10, VASP also relaxed the states that are stable or nearly so in a larger supercell, of 144 atoms whose images lie 15.3 Å apart, and corrected them likewise. That changed their energies by +0.03 eV at +1, −0.06 eV at 0 and −0.11 eV at −1. In that cell they and the perfect crystal were last relaxed with four k-points in place of one, which by itself changed their energies by up to 0.04 eV. The results include those changes, while the structures and the relaxation that follows a capture are the first cell's. Any other charge takes the change of the nearest one that was repeated. Counting from the valence-band top, the first cell alone gave (+1/−1) at 0.96 eV.", "The level (+1/−1) takes more than one electron at once (negative U), and there the charge 0 lies 0.19 eV higher.", "At a charge of −1, it has 3 Ge at 2.07 to 2.50 Å. At a charge of +1, it has 1 Ge at 1.77 Å, and one Ge atom has moved 0.8 Å away from it.", "These energies put the crystal 27 meV per atom above its competing phases of other formulas, which is within the functional's error, so it is taken as level with them, which narrows the chemical potentials' range or fixes them. From its element at 0 K, whatever else that would form, it costs 3.34 eV less.", "At a charge of 0 the defect can capture an electron from the conduction-band bottom, which frees 0.92 eV. The atoms then rearrange, by 22.6 amu^½ Å in mass-weighted distance, and give 0.50 eV to phonons, so the emission peaks at 0.42 eV. Of that relaxation, 0.06 eV is the correction for the cell's size, mostly for the ions' polarisation beyond it. The motion and its forces are only those within the cell. An atom moves by 1.5 Å or more, even to the nearest copy of the final structure. Any error in HSE06's gap passes into these energies. This capture is at the level (0/−1), 0.70 eV above the valence-band top and 0.92 eV below the conduction-band bottom. That isn't among the levels above, since the state at a charge of 0 misses being stable by 0.19 eV where it comes nearest. In that state, with one unpaired electron and 75% of the atoms' spin on one Ge and three S, it has 1 Ge at 1.81 Å, and one Ge atom has moved 1.1 Å away from it. With the atoms held, the captured electron's level lies near its band as the supercell's own run has that, which needn't be at the edge from which these energies count. So it may be mixed with that band's states, which would weaken the forces, and the phonons' energy, the Huang–Rhys factor and any emission's width aren't settled. One pair of parabolas doesn't describe so long a move, so the phonons' energy, the Huang–Rhys factor and the barrier can't be trusted. In our tests of an earlier version of this method in GaN, emission peaks were 0.15 to 0.9 eV too low, or 4 to 26% of its gap.", "F₂ is taken as no richer than at 1000 K and 1 bar, and all else is at 0 K.", "The chemical potentials rest on energies at 0 K in r²SCAN+rVV10, by our DFT code, of the elements, the host and any competing phases, each relaxed within its symmetry and searched for lower magnetic states in small cells. Those phases were picked from lists of known and predicted crystals by earlier calculations and learned potentials' estimates, so one may have been missed. Unmeasured cells that seem to be only the host with a little of the guest weren't counted."], "on HSE06": ["Our DFT code then relaxed the perfect cell and four of the defect's structures in HSE06, on the same lattice but without dispersion forces. The perfect cell's atoms moved by up to 0.02 Å, which gained 0.02 eV, and the defect's structures were given the same moves beforehand. The valence-band top and the gap of 1.64 eV are HSE06's by our DFT code for the crystal's own cell, whose atoms were relaxed likewise, but on a k-mesh and with its symmetry kept. That widened the gap by 0.02 eV.", "At each structure's end our DFT code searched for a lower electronic state, with the net spin free. The atoms were held in that search, so it can miss a state that is lower only once they have moved. For the states that count it found none more than 0.03 eV lower.", "With r²SCAN+rVV10, VASP also relaxed the states that are stable or nearly so in a larger supercell, of 144 atoms whose images lie 15.3 Å apart, and corrected them likewise. That changed their energies by +0.03 eV at +1, −0.06 eV at 0 and −0.11 eV at −1. In that cell they and the perfect crystal were last relaxed with four k-points in place of one, which by itself changed their energies by up to 0.04 eV. HSE06 wasn't run in that cell, and its energies at those charges are given the same changes. Any other charge takes the change of the nearest one that was repeated.", "As the Fermi level rises through the gap, the defect's charge goes from +1 to −1. (+1/−1) lies 1.01 eV above the valence-band top and 0.62 eV below the conduction-band bottom. It takes more than one electron at once (negative U), and there the charge 0 lies 0.22 eV higher.", "Counting from the valence-band top, the study from r²SCAN+rVV10's energies, in HSE06's gap of 1.62 eV on r²SCAN's structure, has (+1/−1) at 0.89 eV.", "At a charge of −1, it has 3 Ge at 2.06 to 2.51 Å. At a charge of +1, it has 1 Ge at 1.74 Å, and one Ge atom has moved 0.8 Å away from it.", "The defect's own relaxation in HSE06 gained 0.04 eV at +1, 0.05 eV at 0 and 0.01 eV at −1.", "The following capture's numbers are only for information, and aren't settled, since one of its two states isn't counted as stable. At a charge of 0 the defect can capture an electron from the conduction-band bottom, which frees 0.85 eV. The atoms then rearrange, by 22.4 amu^½ Å in mass-weighted distance, and give 0.50 eV to phonons, so the emission peaks at 0.34 eV. Of that relaxation, 0.06 eV is the correction for the cell's size, mostly for the ions' polarisation beyond it. The motion and its forces are only those within the cell. An atom moves by 1.5 Å or more, even to the nearest copy of the final structure. By the forces that set off that motion, the phonons' mean energy is 29 meV, and so the Huang–Rhys factor is 17. That makes the band 0.28 eV wide at half its height in the cold, and 0.40 eV at 300 K. The two states' parabolas cross 0.06 eV up, which is the classical barrier to capture without light. Any error in HSE06's gap passes into these energies. This capture is at the level (0/−1), 0.79 eV above the valence-band top and 0.85 eV below the conduction-band bottom. That isn't among the levels above, since the state at a charge of 0 misses being stable by 0.22 eV where it comes nearest. In that state, with one unpaired electron and 66% of the atoms' spin on one Ge and three S, it has 1 Ge at 1.77 Å, and one Ge atom has moved 1.1 Å away from it."], "on DD-RSH-CAM": ["Our DFT code then relaxed the perfect cell and four of the defect's structures in DD-RSH-CAM, on the same lattice but without dispersion forces. The perfect cell's atoms moved by up to 0.01 Å, which gained 0.01 eV, and the defect's structures were given the same moves beforehand. The valence-band top and the gap of 1.57 eV are DD-RSH-CAM's by our DFT code for the crystal's own cell, whose atoms were relaxed likewise, but on a k-mesh and with its symmetry kept. That widened the gap by 0.01 eV. DD-RSH-CAM's share of exact exchange falls from 100% at short range to 9% at long range, which is the inverse of the crystal's electronic permittivity, and is half way between at 0.4 Å.", "At each structure's end our DFT code searched for a lower electronic state, with the net spin free. The atoms were held in that search, so it can miss a state that is lower only once they have moved. For the states that count it found none more than 0.03 eV lower.", "With r²SCAN+rVV10, VASP also relaxed the states that are stable or nearly so in a larger supercell, of 144 atoms whose images lie 15.3 Å apart, and corrected them likewise. That changed their energies by +0.03 eV at +1, −0.06 eV at 0 and −0.11 eV at −1. In that cell they and the perfect crystal were last relaxed with four k-points in place of one, which by itself changed their energies by up to 0.04 eV. DD-RSH-CAM wasn't run in that cell, and its energies at those charges are given the same changes. Any other charge takes the change of the nearest one that was repeated.", "As the Fermi level rises through the gap, the defect's charge goes from +1 to −1. (+1/−1) lies 1.05 eV above the valence-band top and 0.52 eV below the conduction-band bottom. It takes more than one electron at once (negative U), and there the charge 0 lies 0.18 eV higher.", "Counting from the valence-band top, the study from r²SCAN+rVV10's energies, in HSE06's gap of 1.6 eV, has (+1/−1) at 0.89 eV. That puts (+1/−1) 0.73 eV below HSE06's conduction-band bottom.", "At a charge of −1, it has 2 Ge at 2.05 to 2.10 Å. At a charge of +1, it has 1 Ge at 1.71 Å, and one Ge atom has moved 0.8 Å away from it.", "The defect's own relaxation in DD-RSH-CAM gained 0.06 eV at +1, 0.07 eV at 0 and 0.02 eV at −1.", "The following capture's numbers are only for information, and aren't settled, since one of its two states isn't counted as stable. At a charge of −1 the defect can capture a hole from the valence-band top, which frees 0.86 eV. Its luminescence isn't settled, since with the atoms held the charge of 0 didn't stay on the defect, so these numbers are only for information. The atoms then rearrange, by 22.3 amu^½ Å in mass-weighted distance, and give 0.88 eV to phonons, which is more than that, so it gives off no light. Of that relaxation, 0.04 eV is the correction for the cell's size, mostly for the ions' polarisation beyond it. The motion and its forces are only those within the cell. An atom moves by 1.5 Å or more, even to the nearest copy of the final structure. By the forces that set off that motion, the phonons' mean energy is 6 meV, and so the Huang–Rhys factor is 141. The two states' parabolas cross 0.00 eV up, which is the classical barrier to capture without light. Any error in DD-RSH-CAM's gap passes into these energies. This capture is at the level (0/−1), 0.86 eV above the valence-band top and 0.71 eV below the conduction-band bottom. That isn't among the levels above, since the state at a charge of 0 misses being stable by 0.18 eV where it comes nearest. In that state, with one unpaired electron and 62% of the atoms' spin on one Ge and three S, it has 1 Ge at 1.73 Å, and one Ge atom has moved 1.0 Å away from it."]}, "run_times": ["HSE06 single point, with a search for lower states, in our DFT code, 2 runs (64 to 65 atoms): 335 to 658 s each on 8 vCPUs (Intel Xeon).", "HSE06 relaxation, with a search for lower states, in our DFT code, 6 runs (64 to 65 atoms): 276 to 5,366 s each on 8 vCPUs (AMD EPYC, Intel Xeon).", "HSE06 band edges of the host in our DFT code, 2 runs (16 atoms): 129 to 139 s each on 16 vCPUs (Intel Xeon).", "HSE06 relaxation of the host's own cell in our DFT code (16 atoms): 64 s on 8 vCPUs (Intel Xeon).", "DD-RSH-CAM single point, with a search for lower states, in our DFT code, 2 runs (64 to 65 atoms): 883 to 2,626 s each on 8 vCPUs (Intel Xeon).", "DD-RSH-CAM relaxation, with a search for lower states, in our DFT code, 6 runs (64 to 65 atoms): 879 to 5,927 s each on 8 vCPUs (AMD EPYC, Intel Xeon).", "DD-RSH-CAM band edges of the host in our DFT code, 2 runs (16 atoms): 126 to 151 s each on 16 vCPUs (Intel Xeon).", "DD-RSH-CAM relaxation of the host's own cell in our DFT code (16 atoms): 215 s on 8 vCPUs (Intel Xeon).", "HSE06 single point of a reference in our DFT code (2 atoms): 5 s on 8 vCPUs (AMD EPYC).", "r²SCAN+rVV10 single point, with a search for lower states, in our DFT code, 3 runs (64 to 65 atoms): 63 to 246 s each on 8 vCPUs (AMD EPYC, Intel Xeon).", "r²SCAN+rVV10 single point of a reference in our DFT code (2 atoms): 4 s on 8 vCPUs (AMD EPYC)."]}